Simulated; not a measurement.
{"formula": "Ba3Cu2Fe2O5Se2", "space_group": "I4/mmm", "property": "altermagnetism and spin splitting", "method": {"name": "r²SCAN", "program": "dft", "known_error": "Its classing of a given order agreed with a second analysis for all 137 antiferromagnets in our tests, so it is as sure as the calculated order and structure."}, "notes": ["The remaining notes are on the crystal's structure and ground state.", "r²SCAN can choose the wrong magnetic order, or give one to a crystal that really has none."], "caution": "The crystal's structure or ground state is in some doubt; see the notes after the results.", "values": {"is_altermagnet": false, "largest_spin_moment_within_a_sphere_μB": 3.59}, "structure": {"cell": {"a": 4.025, "c": 28.463}, "sites": [["Ba", "2a", 0, 0, 0], ["Ba", "4e", 0, 0, 0.1387], ["Cu", "4d", 0, 0.5, 0.25], ["Fe", "4e", 0, 0, 0.434], ["O", "2b", 0, 0, 0.5], ["O", "8g", 0, 0.5, 0.076], ["Se", "4e", 0, 0, 0.3017]], "relaxed_in": "r²SCAN", "starting_structure": "a calculated one from the Open Quantum Materials Database"}, "ground_state": {"method": "r²SCAN", "program": "dft", "energy_above_hull_meV_per_atom": 9, "magnetic_order": "antiferromagnetic"}, "notes_on_the_results": {"notes": ["In the calculated order, spins are opposed in all of the Fe–Fe pairs at 3.76 Å and in all at 4.02 Å. The real crystal's pattern can be another.", "It isn't an altermagnet, since a translation takes one spin's atoms to the other's, which makes the two spins' bands the same at every k-point. None of the orders that were searched is one.", "The remaining notes are on the crystal's structure and ground state.", "Without a U, the gap in r²SCAN of a compound with moments on an open d shell can be several times too narrow."]}}